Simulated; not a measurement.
{"formula": "PrNi", "space_group": "Cmcm", "property": "relaxed structure and ground state", "method": {"name": "vdW-DF-cx", "program": "VASP 6.6.1", "in_general": "The crystal is relaxed with density functional theory in VASP, a plane-wave PAW code, using vdW-DF-cx, a nonlocal van der Waals functional, with spin. DFT starts from a learned potential's guess (PET-MAD or PET-OMat) where that lies near the starting structure, and from the starting structure too where the guess goes far. A few collinear magnetic orders are tried wherever a moment survives, and the relaxation keeps the starting symmetry unless such an order lowers it. All this is at 0 K, for perfectly ordered crystals, without zero-point energy, spin–orbit coupling or a Hubbard U. VASP gives the energies, forces and stresses, and our own optimiser moves the atoms and the cell, with the stress corrected for the finite cutoff.", "caveats": ["Holding 4f in the core can leave false steps in formation energy against La and Lu, which keep it in the valence. We haven't measured them in vdW-DF-cx. A frozen 4f shell overstates the lanthanides' contraction. In our r²SCAN tests against measured cells, insulators' volumes were typically 2% too large with Pr or Nd and 1 to 2% too small with Dy to Tm, against 0.5% too large with Y, La or Lu.", "Our PAW files hold the 4f electrons of Pr in the core, as those of a trivalent ion, so its 4f moments and levels are left out unless a method treats that shell by name."]}, "notes": ["Pr is calculated as trivalent, with its 4f electrons held in the core, so their moment and levels are left out.", "Holding 4f in the core can leave false steps in formation energy against La and Lu, which keep it in the valence. We haven't measured them in vdW-DF-cx. A frozen 4f shell overstates the lanthanides' contraction. In our r²SCAN tests against measured cells, insulators' volumes were typically 2% too large with Pr or Nd and 1 to 2% too small with Dy to Tm, against 0.5% too large with Y, La or Lu."], "values": {"volume_Å3_per_atom": 21.4, "density_g_per_cm3": 7.74, "formation_energy_eV_per_atom": -0.293, "band_gap_eV": 0.0, "magnetic_order_without_4f_moments": "none"}, "structure": {"cell": {"a": 3.803, "b": 10.513, "c": 4.281}, "sites": [["Pr", "4c", 0, 0.138, 0.25], ["Ni", "4c", 0, 0.4278, 0.25]], "relaxed_in": "vdW-DF-cx", "starting_structure": "a measured one from the Crystallography Open Database", "before_relaxation": {"space_group": "Cmcm", "cell": {"a": 3.831, "b": 10.543, "c": 4.369}, "sites": [["Pr", "4c", 0, 0.1382, 0.25], ["Ni", "4c", 0, 0.4276, 0.25]]}}, "measured": ["Measured at an unlisted temperature: a = 3.831 Å, b = 10.543 Å and c = 4.369 Å (Physical Review B 68, 134452, 2003; COD 1534001). The relaxed volume is 3.0% smaller. In the measured cell, the relaxed fractional coordinates put every atom within 0.01 Å of its measured place."], "notes_on_the_results": {"notes": ["Relaxed PrNi: space group Cmcm, 4 atoms in the primitive cell, 21.40 Å³ per atom, 7.74 g/cm³", "Neighbours: Pr has 7 Ni (2 at 2.92, 4 at 2.95 and 1 at 3.05 Å) and 8 Pr (2 at 3.61, 4 at 3.71 and 2 at 3.80 Å). Ni has 2 Ni at 2.62 Å (109° apart) and 7 Pr (2 at 2.92, 4 at 2.95 and 1 at 3.05 Å).", "Formation energy: −0.293 eV per atom, from double hcp Pr (space group P6_3/mmc) and ferromagnetic fcc Ni (space group Fm-3m).", "Magnetism: no moments. No lower state came from starting with parallel or opposed spins. Pr's 4f moment is left out, since its 4f electrons are held in the core.", "Band gap (vdW-DF-cx): none, so it is a metal. The density of states at the Fermi level, averaged over about 0.1 eV, is 0.78 per eV per atom."]}, "run_times": {"this_calculation": ["VASP, vdW-DF-cx single point, 11 runs (light settings): from 37 s (4 atoms, 75 k-points, spin-polarised) to 4.0 min (8 atoms, 144 k-points, spin-polarised) on 16 vCPUs, summing to 20 min.", "The learned potential PET-OMat, finite-difference Hessian to precondition DFT's relaxation, 2 runs (4 atoms): 9 to 10 s each on 4 vCPUs (AMD EPYC).", "VASP, vdW-DF-cx relaxation, 2 runs (4 atoms): 2.8 min (216 k-points, 4 steps) and 15 min (1,350 k-points, 7 steps) on 16 vCPUs.", "VASP, vdW-DF-cx single point with band energies (4 atoms, 480 k-points, bands at 238 k-points): 2.1 min on 16 vCPUs (AMD EPYC).", "Together these used 11 vCPU-hours."]}}